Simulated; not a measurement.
{"formula": "Ba2LaAg5S6", "space_group": "C2/m", "property": "infrared spectrum", "method": {"name": "r²SCAN, from the harmonic vibrations at Γ and the Born charges", "program": "dft", "known_error": "In our tests of r²SCAN on 200 measured infrared and Raman lines of 41 crystals, half of the frequencies were within 1.6% and nine in ten within 7%, soft ones worst, but no intensity was compared with a measurement."}, "notes": ["By symmetry, the optical modes are 12Ag + 6Bg, seen in Raman spectra alone; and 7Au + 14Bu, seen in infrared spectra alone.", "The lines are at their harmonic, transverse frequencies. Stability away from Γ wasn't calculated. Intensities are areas, averaged over directions and for a mole of the formula as it's written. A relative one has the largest as 100, and is null where symmetry forbids the line. Brackets give the direction of the field that is absorbed. Only the main shares of the kinetic energy are given. A line with no motion named may still stretch bonds.", "The remaining notes are on the crystal's structure and ground state.", "r²SCAN puts Cu's and Ag's filled d levels too high, so such a compound's gap is typically 0.6 to 1.1 eV too narrow, and can close."], "structure": {"cell": {"a": 14.029, "b": 4.266, "c": 11.261, "beta": 94.73}, "sites": [["Ag", "2a", 0, 0, 0], ["Ag", "4i", 0.0196, 0, 0.2533], ["Ag", "4i", 0.3562, 0, 0.0358], ["Ba", "4i", 0.2509, 0, 0.709], ["La", "2d", 0, 0.5, 0.5], ["S", "4i", 0.1322, 0, 0.4477], ["S", "4i", 0.1581, 0, 0.0996], ["S", "4i", 0.4141, 0, 0.2574]], "relaxed_in": "r²SCAN", "starting_structure": "a measured one from the Crystallography Open Database"}, "values": {"infrared_active_lines": 21, "strongest_line_cm-1": 168, "its_intensity_km_per_mol": 1109, "total_intensity_km_per_mol": 4115, "highest_polar_longitudinal_frequency_cm-1": 326, "lines": [{"frequency_cm-1": 33, "symmetry": "Au (∥ b)", "relative_intensity": 0, "raman_active": false, "kinetic_energy": "Ag 82%"}, {"frequency_cm-1": 40, "symmetry": "Bu (⊥ b)", "relative_intensity": 0, "raman_active": false, "kinetic_energy": "Ag 73%"}, {"frequency_cm-1": 42, "symmetry": "Bg", "relative_intensity": null, "raman_active": true, "kinetic_energy": "Ag 66%, Ba 23%"}, {"frequency_cm-1": 48, "symmetry": "Ag", "relative_intensity": null, "raman_active": true, "kinetic_energy": "Ag 84%"}, {"frequency_cm-1": 54, "symmetry": "Bg", "relative_intensity": null, "raman_active": true, "kinetic_energy": "Ag 91%"}, {"frequency_cm-1": 58, "symmetry": "Ag", "relative_intensity": null, "raman_active": true, "kinetic_energy": "Ag 72%, Ba 23%"}, {"frequency_cm-1": 66, "symmetry": "Bu (⊥ b)", "relative_intensity": 0, "raman_active": false, "kinetic_energy": "Ag 76%, Ba 23%"}, {"frequency_cm-1": 68, "symmetry": "Au (∥ b)", "relative_intensity": 0, "raman_active": false, "kinetic_energy": "Ag 58%, La 18%, Ba 15%"}, {"frequency_cm-1": 72, "symmetry": "Ag", "relative_intensity": null, "raman_active": true, "kinetic_energy": "Ag 78%, Ba 16%"}, {"frequency_cm-1": 73, "symmetry": "Bu (⊥ b)", "relative_intensity": 1, "raman_active": false, "kinetic_energy": "Ag 54%, La 22%, Ba 16%"}, {"frequency_cm-1": 76, "symmetry": "Au (∥ b)", "relative_intensity": 0, "raman_active": false, "kinetic_energy": "Ag 47%, La 28%, Ba 17%"}, {"frequency_cm-1": 76, "symmetry": "Bg", "relative_intensity": null, "raman_active": true, "kinetic_energy": "Ba 74%, Ag 26%"}, {"frequency_cm-1": 83, "symmetry": "Au (∥ b)", "relative_intensity": 0, "raman_active": false, "kinetic_energy": "Ag 49%, Ba 34%, La 15%"}, {"frequency_cm-1": 84, "symmetry": "Bu (⊥ b)", "relative_intensity": 1, "raman_active": false, "kinetic_energy": "Ag 81%"}, {"frequency_cm-1": 85, "symmetry": "Ag", "relative_intensity": null, "raman_active": true, "kinetic_energy": "Ba 57%, Ag 41%"}, {"frequency_cm-1": 91, "symmetry": "Ag", "relative_intensity": null, "raman_active": true, "kinetic_energy": "Ba 47%, Ag 47%"}, {"frequency_cm-1": 97, "symmetry": "Ag", "relative_intensity": null, "raman_active": true, "kinetic_energy": "Ag 58%, Ba 39%"}, {"frequency_cm-1": 97, "symmetry": "Bu (⊥ b)", "relative_intensity": 8, "raman_active": false, "kinetic_energy": "Ag 49%, Ba 30%"}, {"frequency_cm-1": 110, "symmetry": "Bu (⊥ b)", "relative_intensity": 9, "raman_active": false, "kinetic_energy": "La 41%, Ag 33%"}, {"frequency_cm-1": 115, "symmetry": "Bu (⊥ b)", "relative_intensity": 9, "raman_active": false, "kinetic_energy": "Ba 36%, Ag 30%, La 22%"}, {"frequency_cm-1": 117, "symmetry": "Bu (⊥ b)", "relative_intensity": 6, "raman_active": false, "kinetic_energy": "Ag 49%, La 33%"}, {"frequency_cm-1": 157, "symmetry": "Bu (⊥ b)", "relative_intensity": 77, "raman_active": false, "kinetic_energy": "S 73%, Ag 17%", "motion": "stretches Ag–S"}, {"frequency_cm-1": 168, "symmetry": "Au (∥ b)", "relative_intensity": 100, "raman_active": false, "kinetic_energy": "S 77%, La 18%"}, {"frequency_cm-1": 173, "symmetry": "Au (∥ b)", "relative_intensity": 24, "raman_active": false, "kinetic_energy": "S 88%", "motion": "stretches Ag–S"}, {"frequency_cm-1": 174, "symmetry": "Ag", "relative_intensity": null, "raman_active": true, "kinetic_energy": "S 89%", "motion": "stretches Ag–S"}, {"frequency_cm-1": 180, "symmetry": "Bg", "relative_intensity": null, "raman_active": true, "kinetic_energy": "S 89%", "motion": "stretches Ag–S"}, {"frequency_cm-1": 189, "symmetry": "Bu (⊥ b)", "relative_intensity": 26, "raman_active": false, "kinetic_energy": "S 90%", "motion": "stretches Ag–S"}, {"frequency_cm-1": 189, "symmetry": "Bg", "relative_intensity": null, "raman_active": true, "kinetic_energy": "S 97%"}, {"frequency_cm-1": 192, "symmetry": "Ag", "relative_intensity": null, "raman_active": true, "kinetic_energy": "S 92%", "motion": "stretches Ag–S"}, {"frequency_cm-1": 204, "symmetry": "Bu (⊥ b)", "relative_intensity": 24, "raman_active": false, "kinetic_energy": "S 77%, La 20%"}, {"frequency_cm-1": 207, "symmetry": "Bg", "relative_intensity": null, "raman_active": true, "kinetic_energy": "S 93%", "motion": "stretches Ag–S"}, {"frequency_cm-1": 211, "symmetry": "Au (∥ b)", "relative_intensity": 4, "raman_active": false, "kinetic_energy": "S 93%", "motion": "stretches Ag–S"}, {"frequency_cm-1": 222, "symmetry": "Ag", "relative_intensity": null, "raman_active": true, "kinetic_energy": "S 99%"}, {"frequency_cm-1": 232, "symmetry": "Bu (⊥ b)", "relative_intensity": 57, "raman_active": false, "kinetic_energy": "S 84%", "motion": "stretches Ag–S"}, {"frequency_cm-1": 239, "symmetry": "Ag", "relative_intensity": null, "raman_active": true, "kinetic_energy": "S 96%", "motion": "stretches Ag–S"}, {"frequency_cm-1": 247, "symmetry": "Bu (⊥ b)", "relative_intensity": 12, "raman_active": false, "kinetic_energy": "S 94%", "motion": "stretches Ag–S"}, {"frequency_cm-1": 280, "symmetry": "Ag", "relative_intensity": null, "raman_active": true, "kinetic_energy": "S 98%", "motion": "stretches Ag–S"}, {"frequency_cm-1": 282, "symmetry": "Ag", "relative_intensity": null, "raman_active": true, "kinetic_energy": "S 99%", "motion": "stretches Ag–S"}, {"frequency_cm-1": 317, "symmetry": "Bu (⊥ b)", "relative_intensity": 12, "raman_active": false, "kinetic_energy": "S 77%, Ag 23%", "motion": "stretches Ag–S"}]}, "ground_state": {"method": "r²SCAN", "program": "dft", "energy_above_hull_meV_per_atom": 0, "magnetic_order": "none"}, "notes_on_the_results": {"notes": ["The Born charges, as means over directions and each element's atoms, are 0.95 for Ag, 2.90 for Ba, 4.01 for La and −2.42 for S."]}, "run_times": {"this_property": ["r²SCAN DFPT Γ-point phonons, permittivity and Born charges with their ground state (14 atoms, 60 k-points, 288-point k-mesh for the field's response in a reduced basis): 11 min on 16 vCPUs (AMD EPYC)."]}}